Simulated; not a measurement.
{"formula": "Ir2FeAl", "space_group": "P4/mmm", "property": "magnetic ground state among collinear orders", "method": {"name": "r²SCAN", "program": "dft", "known_error": "On metals of V to Ni other than oxides and halides in our tests, it told rightly whether a magnet has a net moment or is an antiferromagnet in 82 of 96, made strong magnets' net moments 14% too large on average, and gave moments to 13 of 22 that have no magnetic order. Its competing phases and elements may have used any of our builds. Put on one zero, their energies agreed within 0.13 meV per atom in nine of ten, but about one magnetic run in fifty ended in another state."}, "notes": ["The moments are spins alone, and a site's is that within a sphere whose radius is about 0.4 of its atom's shortest bond.", "The values with spin–orbit coupling rest on a further run, with no atom moved and the spins started along c. All the others leave it out.", "Plain r²SCAN's moments in the antiferromagnetic metals that we tested were about right where the measured ones are large, but 1 to 2 μB too high where those are about 2 μB or less. Plain r²SCAN also gives moments, small or large, to many metals that have no magnetic order."], "caution": "Some of these results are doubtful; see the notes after them.", "values": {"magnetic_order": "antiferromagnetic", "kind_of_order_is_decided_in_this_method": true, "net_moment_μB_per_formula_unit": 0.0, "site_moments_μB": {"Fe": [3.35, -3.35]}, "with_spin_orbit": {"sizes_of_spin_moments_μB": {"Fe": 3.33}}, "without_it_on_the_same_k_points": {"sizes_of_spin_moments_μB": {"Fe": 3.35}}, "list_of_orders": [{"order": "the ground state's order (spins opposed in all of the Fe–Fe pairs at 2.99 Å and none at 4.25 Å)", "energy_meV_per_magnetic_atom": -139}, {"order": "spins opposed in none of the Fe–Fe pairs at 2.99 Å and all at 4.25 Å", "energy_meV_per_magnetic_atom": -103}, {"order": "spins opposed in half of the Fe–Fe pairs at 2.99 Å and none at 4.25 Å", "energy_meV_per_magnetic_atom": -15.0}, {"order": "spins opposed in all of the Fe–Fe pairs at 2.99 Å and half at 4.25 Å", "energy_meV_per_magnetic_atom": -13.4}, {"order": "parallel spins", "energy_meV_per_magnetic_atom": 0}]}, "structure": {"cell": {"a": 4.261, "c": 2.958}, "sites": [["Ir", "2e", 0, 0.5, 0.5], ["Fe", "1a", 0, 0, 0], ["Al", "1c", 0.5, 0.5, 0]], "relaxed_in": "r²SCAN", "starting_structure": "a calculated one from the Alexandria database"}, "ground_state": {"method": "r²SCAN", "program": "dft", "energy_above_hull_meV_per_atom": 0}, "notes_on_the_results": {"notes": ["By their coarse meshes of k-points, the list's energies can be several meV off.", "Spins are opposed in all of the Fe–Fe pairs at 2.96 Å and in none at 4.26 Å. The spins form alternating (001) layers, 3.0 Å apart.", "This is the lowest state found from 11 collinear starts. The list's distances and energies, per Fe, are from rougher runs with fewer k-points, on the structure relaxed from parallel spins. With the two compared states relaxed and with the full k-points, this state lies 146 meV per Fe below parallel spins. The list leaves out further states, from +0.9 up.", "Spin–orbit coupling takes the ground state's density of states at the Fermi level from 0.36 to 0.20 per eV per atom."]}}